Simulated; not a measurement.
{"formula": "Co5In6", "space_group": "Immm", "property": "magnetic ground state among collinear orders", "method": {"name": "r²SCAN", "program": "dft", "known_error": "On metals of V to Ni other than oxides and halides in our tests, it told rightly whether a magnet has a net moment or is an antiferromagnet in 82 of 96, made strong magnets' net moments 14% too large on average, and gave moments to 13 of 22 that have no magnetic order. Its competing phases and elements may have used any of our builds. Put on one zero, their energies agreed within 0.13 meV per atom in nine of ten, but about one magnetic run in fifty ended in another state."}, "notes": ["The moments are spins alone, and a site's is that within a sphere whose radius is about 0.4 of its atom's shortest bond.", "A label such as Co1 counts that element's sites, in the structure's order.", "r²SCAN puts the magnetic metals Cr, Fe and Co too low in energy beside many of their compounds, so one that has been made can seem unstable, most of all where that element is among its competing phases.", "Plain r²SCAN's moments in the antiferromagnetic metals that we tested were about right where the measured ones are large, but 1 to 2 μB too high where those are about 2 μB or less. Plain r²SCAN also gives moments, small or large, to many metals that have no magnetic order."], "caution": "Some of these results are doubtful; see the notes after them.", "values": {"magnetic_order": "antiferromagnetic", "kind_of_order_is_decided_in_this_method": true, "net_moment_μB_per_formula_unit": 0.0, "site_moments_μB": {"Co1": [1.11, -1.11], "Co2": [1.34, -1.34], "Co3": [1.28, -1.28]}, "list_of_orders": [{"order": "spins opposed in all of the Co1–Co3 pairs at 3.05 Å, none of the Co2–Co3 pairs at 3.10 Å and none at 3.15 Å", "energy_meV_per_magnetic_atom": 0}, {"order": "spins opposed in all of the Co1–Co3 pairs at 3.05 Å, all of the Co2–Co3 pairs at 3.10 Å and none at 3.15 Å", "energy_meV_per_magnetic_atom": 0.4}, {"order": "the ground state's order (spins opposed in half of the Co1–Co3 pairs at 3.05 Å, half of the Co2–Co3 pairs at 3.10 Å and all at 3.15 Å)", "energy_meV_per_magnetic_atom": 1.0}]}, "structure": {"cell": {"a": 4.422, "b": 6.182, "c": 13.199}, "sites": [["Co", "2a", 0, 0, 0], ["Co", "4i", 0, 0, 0.3291], ["Co", "4j", 0.5, 0, 0.1643], ["In", "4h", 0, 0.2411, 0.5], ["In", "8l", 0, 0.2546, 0.163]], "relaxed_in": "r²SCAN", "starting_structure": "a guess, made by putting other elements into a known structure and scaling its cell"}, "ground_state": {"method": "r²SCAN", "program": "dft", "energy_above_hull_meV_per_atom": 155}, "notes_on_the_results": {"notes": ["By their coarse meshes of k-points, the list's energies can be several meV off.", "Spins are opposed in half of the Co1–Co3 pairs at 3.10 Å and in 3/4 of the Co2–Co3 pairs at 3.10 Å.", "This is the lowest state found from 27 collinear starts. The list's distances and energies, per Co, are from rougher runs with fewer k-points, on the structure relaxed from parallel spins. With the two compared states relaxed and with the full k-points, this state lies 10.1 meV per Co below the state that parallel spins led to. The order that is lowest in the list ends 10.1 meV per Co above this one. Some spins of a parallel start turned over by themselves, so there is no relaxed parallel state to compare with. The list leaves out further states, from +7.4 up.", "In its magnetic order, a distortion strains the crystal by up to 0.8% and shifts atoms by up to 0.03 Å, which is averaged out in the structure that is given."]}}